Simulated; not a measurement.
{"formula": "Sc3FeC3", "space_group": "Cmcm", "property": "relaxed structure and formation energy", "method": {"name": "r²SCAN", "program": "dft", "known_error": "On magnetic metals in our tests, it missed measured formation enthalpies by 0.08 eV per atom and volumes by 2% on average. Its competing phases and elements may have used any of our builds. Put on one zero, their energies agreed within 0.13 meV per atom in nine of ten, but about one magnetic run in fifty ended in another state."}, "notes": ["A learned potential took the relaxation's first steps, and DFT finished it. No distortion of lower symmetry was looked for, except any that an order of spins or orbitals brings, so the crystal may be unstable against one.", "The hull is built from a list of measured and predicted phases of these elements, in the same method. Most of those were relaxed by a learned potential and then loosely by DFT, which in a few left the potential's cell as it was.", "In our tests the cohesive energies of 22 transition metals missed by 0.4 eV per atom on average, and a compound carries its elements' errors in proportion.", "The states at the Fermi level are averaged over about 0.1 eV.", "A label such as Sc1 counts that element's sites, in the structure's order.", "The formation energy is relative to hcp Sc (ferromagnetic in r²SCAN, unlike the real metal; the moments lower that metal by about 40 meV per Sc atom), ferromagnetic bcc Fe and graphite.", "Our list of phases has no other structure of this formula, so none was compared.", "r²SCAN puts the magnetic metals Cr, Fe and Co too low in energy beside many of their compounds, so one that has been made can seem unstable, most of all where that element is among its competing phases. In our tests, the formation energies of CoSb, Co₂P, Zr₂Co, HfCo₂, FeGe, FeSi and Cr₃Si lay about 0.1 to 0.2 eV per atom above measured ones, but those of Pt's alloys with Cr or Fe (CrPt₃, FePt, FePt₃ and Fe₃Pt) lay about as far below.", "r²SCAN can give a metal moments that are too large, or that the real one lacks, and can choose the wrong order."], "values": {"formation_energy_eV_per_atom": -0.466, "energy_above_hull_meV_per_atom": 53, "cohesive_energy_eV_per_atom": 6.12, "band_gap_eV": 0.0, "states_at_fermi_level_per_eV_per_atom": 0.38, "unenhanced_sommerfeld_coefficient_mJ_per_K2_per_mol_of_atoms": 0.88, "density_g_per_cm3": 4.12, "volume_Å3_per_atom": 13.05, "magnetic_order": "antiferromagnetic", "kind_of_order_is_decided_in_this_method": true, "net_moment_μB_per_formula_unit": 0.0, "dimensions_of_bonding": 3, "is_polar": false, "nearest_neighbours_Å": {"Fe–C": 1.79, "Sc–C": 2.2}, "neighbours": {"Sc1": "5 C (1 at 2.20, 2 at 2.35 and 2 at 2.36 Å), 2 Fe at 3.03 Å and 10 Sc at 3.14 to 3.27 Å", "Sc2": "5 C at 2.27 to 2.51 Å, 3 Fe (1 at 2.89 and 2 at 3.02 Å) and 9 Sc at 3.15 to 3.55 Å [1 more Fe at 3.50 Å]", "Fe": "3 C (1 at 1.79 and 2 at 1.81 Å) and 8 Sc (2 at 2.89, 4 at 3.02 and 2 at 3.03 Å) [distorted FeC₃ trigonal plane]", "C1": "1 Fe at 1.79 Å and 5 Sc (1 at 2.20, 2 at 2.27 and 2 at 2.35 Å)", "C2": "1 Fe at 1.81 Å and 5 Sc at 2.35 to 2.51 Å"}, "lowest_mixture_of_other_formulas": [{"formula": "Sc3FeC4", "space_group": "Immm", "share_of_atoms": 0.49, "formation_energy_eV_per_atom": -0.499, "structure_is_from": "the Materials Project"}, {"formula": "Sc4C3", "space_group": "I-43d", "share_of_atoms": 0.429, "formation_energy_eV_per_atom": -0.641, "structure_is_from": "the Materials Project"}, {"formula": "Fe", "share_of_atoms": 0.082}], "energy_above_that_mixture_meV_per_atom": 53}, "structure": {"cell": {"a": 8.09, "b": 9.619, "c": 4.694}, "sites": [["Sc", "4c", 0, 0.1084, 0.25], ["Sc", "8g", 0.2195, 0.3794, 0.25], ["Fe", "4c", 0, 0.693, 0.25], ["C", "4c", 0, 0.8792, 0.25], ["C", "8g", 0.2092, 0.6254, 0.25]], "relaxed_in": "r²SCAN", "before_relaxation": {"source": "a calculated one from the Alexandria database", "space_group": "Cmcm", "cell": {"a": 8.067, "b": 9.651, "c": 4.689}, "sites": [["Sc", "4c", 0, 0.1079, 0.25], ["Sc", "8g", 0.2184, 0.3792, 0.25], ["Fe", "4c", 0, 0.6938, 0.25], ["C", "4c", 0, 0.8794, 0.25], ["C", "8g", 0.2075, 0.6254, 0.25]]}}, "notes_on_the_results": {"notes": ["Through its 5 C, Sc1 shares edges with 8 Sc, and corners with 4 Sc (Sc–C–Sc 81 to 174°) and 5 Fe. Through its 5 C, Sc2 shares edges with 7 Sc and 1 Fe, and corners with 6 Sc (Sc–C–Sc 81 to 180°) and 3 Fe. Through its 3 C, Fe shares edges with 2 Sc, and corners with 11 Sc."]}, "run_times": {"relaxation_and_ground_state": ["The learned potential PET-OMat, first guess at the structure, which DFT may not use (14 atoms): 13 s on 4 vCPUs (AMD EPYC).", "r²SCAN single point, 2 runs (14 atoms): 14 s (250 k-points, light settings) and 15 s (54 k-points, spin-polarised) on 4 vCPUs (AMD EPYC).", "r²SCAN single point, 20 runs (spin-polarised): from 7 s (14 atoms, 288 k-points, light settings) to 43 s (28 atoms, 5×5×5 k-mesh, light settings) on 16 vCPUs, summing to 7.3 min.", "r²SCAN relaxation, 2 runs (14 atoms, 200 k-points, spin-polarised): 21 s (6 steps) and 26 s (5 steps) on 16 vCPUs (AMD EPYC).", "r²SCAN single point with band energies (14 atoms, 512 k-points, bands at 222 k-points, spin-polarised): 48 s on 16 vCPUs (AMD EPYC).", "Together these used 2.4 vCPU-hours."]}}